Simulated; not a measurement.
{"formula": "K3PaZr2Te6", "space_group": "C2/m", "property": "relaxed structure and formation energy", "method": {"name": "r²SCAN+rVV10", "program": "dft", "known_error": "On compounds of Pa to Cm in our tests, with or without rVV10, it missed over 50 measured formation enthalpies by 0.07 to 0.08 eV per atom and 147 volumes by 2.2% on average. Its competing phases and elements may have used any of our builds. Put on one zero, their energies agreed within 0.13 meV per atom in nine of ten, but about one magnetic run in fifty ended in another state."}, "notes": ["A learned potential took the relaxation's first steps, and DFT finished it. No distortion of lower symmetry was looked for, except any that an order of spins or orbitals brings, so the crystal may be unstable against one.", "The values with spin–orbit coupling rest on a further run, with no atom moved and the spins started along c. All the others leave it out. With Pa to Cm we haven't tested the coupling's effect on the formation energy against measurement, and it can differ much between functionals and between programs.", "The hull is built from a list of measured and predicted phases of these elements, in the same method. Most of those were relaxed by a learned potential and then loosely by DFT, which in a few left the potential's cell as it was.", "In our tests the cohesive energies of 22 transition metals missed by 0.4 eV per atom on average, and a compound carries its elements' errors in proportion.", "In our tests the cohesive energies of Th to Cm missed by up to 1 eV per atom.", "A label such as K1 counts that element's sites, in the structure's order.", "Our list of phases has no other structure of this formula, so none was compared.", "Few compounds of Pa have been made, so a missing competing phase is likelier than usual.", "A partly filled 5f shell has several states in r²SCAN, and a calculation can end in one that is up to 0.1 eV per atom above the lowest, with another gap and another ranking of the magnetic orders. In our tests, r²SCAN's volumes for metals with moments on uranium, plutonium or americium ran from 6% too small to 15% too large.", "Protactinium has no stable isotope, so this crystal is radioactive.", "r²SCAN+rVV10 can give a metal moments that are too large, or that the real one lacks, and can choose the wrong order."], "caution": "Some of these results are doubtful; see the notes after them.", "structure": {"cell": {"a": 7.39, "b": 12.696, "c": 8.646, "beta": 106.07}, "sites": [["K", "2a", 0, 0, 0], ["K", "4g", 0, 0.3419, 0], ["Pa", "2d", 0, 0.5, 0.5], ["Zr", "4h", 0, 0.1831, 0.5], ["Te", "4i", 0.2156, 0, 0.6979], ["Te", "8j", 0.2485, 0.3298, 0.7172]], "relaxed_in": "r²SCAN+rVV10", "before_relaxation": {"source": "a calculated one from the Alexandria database", "space_group": "C2/m", "cell": {"a": 7.308, "b": 12.692, "c": 8.859, "beta": 106.04}, "sites": [["K", "2a", 0, 0, 0], ["K", "4g", 0, 0.3369, 0], ["Pa", "2d", 0, 0.5, 0.5], ["Zr", "4h", 0, 0.1683, 0.5], ["Te", "4i", 0.2255, 0, 0.707], ["Te", "8j", 0.2416, 0.3288, 0.7092]]}}, "values": {"formation_energy_eV_per_atom": -1.167, "energy_above_hull_meV_per_atom": 42, "cohesive_energy_eV_per_atom": 4.22, "band_gap_eV": 0.0, "states_at_fermi_level_per_eV_per_atom": 0.17, "unenhanced_sommerfeld_coefficient_mJ_per_K2_per_mol_of_atoms": 0.4, "density_g_per_cm3": 5.52, "volume_Å3_per_atom": 32.48, "magnetic_order": "antiferromagnetic", "kind_of_order_is_decided_in_this_method": false, "net_moment_μB_per_formula_unit": 0.0, "formation_energy_with_spin_orbit_eV_per_atom": -1.162, "band_gap_with_spin_orbit_eV": 0.0, "states_at_fermi_level_with_spin_orbit_per_eV_per_atom": 0.15, "dimensions_of_bonding": 3, "is_polar": false, "nearest_neighbours_Å": {"Zr–Te": 2.91, "Pa–Te": 3.06, "K–Te": 3.4}, "neighbours": {"K1": "6 Te (4 at 3.40 and 2 at 3.42 Å) [KTe₆ octahedron, angles 74 to 106°]", "K2": "6 Te (2 at 3.42, 2 at 3.44 and 2 at 3.50 Å) [KTe₆ octahedron, angles 75 to 110°]", "Pa": "6 Te (2 at 3.06 and 4 at 3.11 Å) [PaTe₆ octahedron]", "Zr": "6 Te (2 at 2.91, 2 at 2.99 and 2 at 3.06 Å) [ZrTe₆ octahedron, angles 81 to 100°]", "Te1": "1 Pa at 3.06 Å, 2 Zr at 3.06 Å and 3 K (1 at 3.42 and 2 at 3.50 Å)", "Te2": "2 Zr at 2.91 and 2.99 Å, 1 Pa at 3.11 Å and 3 K (1 at 3.40, 1 at 3.42 and 1 at 3.44 Å)"}, "lowest_mixture_of_other_formulas": [{"formula": "K2PaTe3", "space_group": "C2/m", "share_of_atoms": 0.5, "formation_energy_eV_per_atom": -1.274, "structure_is_by_analogy": true}, {"formula": "ZrTe", "space_group": "P-6m2", "share_of_atoms": 0.25, "formation_energy_eV_per_atom": -1.074, "structure_is_from": "the Materials Project"}, {"formula": "K2ZrTe3", "space_group": "P2_1/m", "share_of_atoms": 0.25, "formation_energy_eV_per_atom": -1.216, "structure_is_from": "OQMD"}], "energy_above_that_mixture_meV_per_atom": 42}, "notes_on_the_results": {"notes": ["The states at the Fermi level are averaged over about 0.1 eV. Its bands overlap so little that this average may be what gives it most of them, so they and the Sommerfeld coefficient are only rough.", "Through its 6 Te, Pa shares edges with 6 Zr. Through its 6 Te, Zr shares edges with 3 Pa and 3 Zr. That count leaves out K.", "The formation energy is relative to bcc K, tetragonal Pa, ω-Zr (lower in r²SCAN+rVV10 than its usual form) and trigonal Te.", "The moments on protactinium are the spins alone, without the orbital moment, which opposes the spin and is usually as large or larger. The real moments on protactinium, and their order, may be quite different, and in many such metals they vanish.", "The magnetic order is undecided, since the lowest states are too close to rank with confidence.", "It has no gap, as the valence and conduction bands overlap, by at least 0.03 eV. DFT can miss strong correlation in the 5f bands of protactinium, so the real states at the Fermi level may be quite different.", "With spin–orbit coupling it has no gap, as the valence and conduction bands overlap by at least 0.03 eV. Without it there is none, as they overlap by at least 0.03 eV. The two overlaps come from different k-points, so a change in them needn't all be the coupling's.", "Its bands, in r²SCAN+rVV10, touch or overlap only slightly, and that functional can close a real gap."]}, "run_times": {"relaxation_and_ground_state": ["The learned potential PET-MAD, first guess at the structure, which DFT may not use (12 atoms): 17 s on 4 vCPUs (AMD EPYC).", "r²SCAN+rVV10 single point (12 atoms, 24 k-points, spin-polarised): 28 s on 4 vCPUs (Intel Xeon).", "r²SCAN+rVV10 single point, 20 runs: from 8 s (12 atoms, 128 k-points, spin-polarised, light settings) to 92 s (24 atoms, 72 k-points, spin-polarised, light settings) on 16 vCPUs, summing to 12 min.", "r²SCAN+rVV10 relaxation (12 atoms, 100 k-points, spin-polarised, 6 steps): 31 s on 16 vCPUs (AMD EPYC).", "r²SCAN+rVV10 single point with band energies, 2 runs (24 atoms, 120 k-points, spin-polarised): 2.4 min (bands at 33 k-points) and 3.1 min (bands at 114 k-points) on 16 vCPUs.", "r²SCAN+rVV10 single point with density of states (24 atoms, 30 k-points, 240-point k-mesh for the density of states, spin-polarised): 4.6 min on 16 vCPUs (Intel Xeon).", "r²SCAN+rVV10+SOC single point with density of states (24 atoms, 30 k-points, 240-point k-mesh for the density of states): 36 min on 16 vCPUs (Intel Xeon).", "r²SCAN+rVV10+SOC single point with band energies (24 atoms, 30 k-points, bands at 11 k-points): 1.8 min on 16 vCPUs (Intel Xeon).", "Together these used 16 vCPU-hours."]}}